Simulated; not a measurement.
{"formula": "SrGa2O4", "space_group": "P2_1", "property": "point defect", "of": {"defect": "Ga on Sr's site", "site": ["Sr", "2a", 0.1964, 0, 0.0361]}, "method": {"name": "r²SCAN supercell at one k-point, searched from several starting structures in PBEsol, relaxed in VASP, given its energies by single points in our DFT code, corrected for its size, and set against HSE06's band edges", "program": "VASP 6.6.1 for the supercells' structures, with our DFT code for their energies, our DFT code for the band edges and the permittivity, and pydefect 0.10.1 for the correction", "known_error": "This sort of defect wasn't checked systematically, but donors' levels deeper than 0.1 eV were 0.4 eV from measured ones on average, and anion vacancies' 0.6 eV; formation energies were 0.5 eV off for Schottky and Frenkel pairs, nearly all in halides, and a like calculation of neutral oxygen vacancies was 0.8 eV off. All those tests but the oxygen vacancies' had VASP's energies for the supercells, and not our DFT code's. The cells weren't relaxed again in our DFT code, which would usually change the energies only slightly. A capture's relaxation and emission peak are more sensitive to that."}, "notes": ["Charges from +1 to −1 were calculated, in a supercell of 56 atoms whose images lie 9.7 Å apart. There, at one mean-value k-point, away from Γ, VASP relaxed 14 defect structures with PBEsol, and then, with r²SCAN, the best at each charge that the defect held. A relaxation stops, often at its first step in the second functional, once it is predicted to gain under 4 meV more in the first or 8 meV in the second, and that gain is counted. One that runs out of steps may have up to 50 meV left. The size correction (after Kumagai and Oba) uses a static permittivity of 7.8 to 11.1 by axis.", "The remaining notes are on the crystal's structure and ground state.", "The gap in r²SCAN is typically 20 to 30% too narrow, by our tests."], "caution": "Some of these results are doubtful; see the notes after them.", "values": {"host_band_gap_eV": 4.81, "stable_charges": [1, 0, -1], "transition_levels": [{"charges": "+1/0", "above_valence_band_eV": 3.32, "below_conduction_band_eV": 1.49}, {"charges": "0/-1", "above_valence_band_eV": 3.58, "below_conduction_band_eV": 1.23}], "formation_energy_with_fermi_level_at_valence_band_top_eV": {"+1": -1.08, "0": 2.24, "-1": 5.82}, "formation_energy_with_fermi_level_in_mid_gap_eV": 1.33, "growth_for_these_energies": {"favours_the_defect": "most", "chemical_potentials_from_elements_at_0_K_eV": {"Ga": -0.15, "Sr": -3.32}, "in_equilibrium_with": ["solid GaO from our own calculations", "solid SrGa₁₂O₁₉ from the Materials Project"]}, "opposite_growth": {"chemical_potentials_from_elements_at_0_K_eV": {"Ga": -3.72, "Sr": -5.32}, "in_equilibrium_with": ["O₂ gas at 1000 K and 1 bar", "solid Sr₃Ga₄O₉ from the Materials Project"], "adds_to_formation_energy_eV": 1.56}, "unpaired_electrons": {"+1": 0, "0": 1, "-1": 0}, "capture_of_a_carrier": {"charge_before": 0, "captures": "hole", "zero_phonon_line_eV": 3.32, "relaxation_energy_eV": 1.68, "mean_phonon_energy_meV": 41, "huang_rhys_factor": 40.8, "classical_barrier_to_nonradiative_capture_eV": 0.4, "emission_peak_if_radiative_eV": 1.64, "emission_width_at_300_K_eV": 0.76}}, "structure": {"cell": {"a": 5.316, "b": 8.984, "c": 8.496, "beta": 93.77}, "sites": [["Sr", "2a", 0.1964, 0, 0.0361], ["Sr", "2a", 0.2459, 0.008, 0.49], ["Ga", "2a", 0.1927, 0.6756, 0.3242], ["Ga", "2a", 0.2239, 0.6726, 0.7159], ["Ga", "2a", 0.2694, 0.3449, 0.2024], ["Ga", "2a", 0.2942, 0.333, 0.8094], ["O", "2a", 0.0627, 0.7931, 0.852], ["O", "2a", 0.0894, 0.4841, 0.7298], ["O", "2a", 0.0961, 0.7361, 0.5201], ["O", "2a", 0.1165, 0.1568, 0.7898], ["O", "2a", 0.3419, 0.4925, 0.3469], ["O", "2a", 0.3694, 0.4075, 0.0103], ["O", "2a", 0.3944, 0.8293, 0.2699], ["O", "2a", 0.4293, 0.1685, 0.2643]], "relaxed_in": "r²SCAN", "starting_structure": "a guess, made by putting other elements into another crystal's structure, and relaxing or resizing it with learned potentials"}, "ground_state": {"method": "r²SCAN", "program": "our DFT code", "energy_above_hull_meV_per_atom": 7, "magnetic_order": "none"}, "notes_on_the_results": {"notes": ["Aligned by the mean electrostatic potential, HSE06's valence-band top lies 0.77 eV below r²SCAN's, and its conduction-band bottom 0.34 eV above r²SCAN's, whose gap is 3.70 eV with the supercell's settings. Unless it is said below, a deep level stays put while those edges move, so its depth changes by that edge's shift.", "The formation energies and levels are from single points in our DFT code with r²SCAN, at the same k-point, on the structures that VASP relaxed: the perfect cell's and the defect's at charges of +1, 0 and −1. The elements' energies are our DFT code's too, as the chemical potentials are. The structures, the spins, the orbitals that decide which states count and the relaxation that follows a capture are VASP's. So are r²SCAN's own gap and band edges above, and the energy by which the perfect crystal traps a carrier, which therefore compares only roughly with the energies here.", "At a charge of +1, it has 4 O at 1.92 to 1.99 Å, where Sr had 6 O at 2.50 to 2.70 Å (of which 2 O are now 3.39 to 3.60 Å away), and lies 0.5 Å off the site, and one O atom has moved 1.0 Å towards the defect's site. At a charge of 0, with one unpaired electron and 52% of the atoms' spin on one Ga, it has 3 O at 1.94 to 2.06 Å, where Sr had 6 O at 2.50 to 2.70 Å (of which 3 O are now 3.24 to 3.54 Å away), and lies 0.7 Å off the site. At a charge of −1, it has 3 O at 2.13 to 2.33 Å, where Sr had 6 O at 2.50 to 2.70 Å (of which 3 O are now 3.22 to 3.37 Å away), and lies 0.5 Å off the site.", "At a charge of 0 the defect can capture a hole from the valence-band top, which frees 3.32 eV. The atoms then move, by 8.6 amu^½ Å in mass-weighted distance, and give 1.68 eV to phonons, so the emission peaks at 1.64 eV. Of that relaxation, 0.41 eV is the correction for the cell's size, mostly for the ions' polarisation beyond it. The motion and its forces are only those within the cell. By the forces that set off that motion, the phonons' mean energy is 41 meV, and so the Huang–Rhys factor is 41. That makes the band 0.62 eV wide at half its height in the cold, and 0.76 eV at 300 K. The two states' parabolas cross 0.40 eV up, which is the classical barrier to capture without light. Any error in HSE06's gap passes into these energies. Stiff modes rule the phonons' mean energy, so the Huang–Rhys factor is a lower bound. The hole is taken from its band's edge, though by this method it first traps itself in this crystal, by 1.02 eV, which would lower the zero-phonon line by as much. In our tests in GaN, this method's emission peaks were 0.15 to 0.9 eV too low.", "It didn't settle on every site, so a lower one may have been missed.", "O₂ is taken as no richer than at 1000 K and 1 bar, and all else is at 0 K. With the Fermi level less than 1.08 eV above the valence-band top its energy is below zero, so it would form until it had pushed the Fermi level back.", "Only the nearest neighbours are listed, so longer bonds may be left out. HSE06 often makes so wide a gap too narrow, by a few tenths of an eV or, in the widest, by over 2 eV, so levels may lie further from one edge or both than is given, and one just inside the true gap may be missed. The edges' error also passes into the formation energies of charged states, and of those with a shallow or localised carrier.", "The remaining notes are on the crystal's structure and ground state.", "The crystal lies 7 meV per atom above another structure of this formula, one from the Materials Project in space group P2_1/c."]}, "run_times": {"this_property": ["Our DFT code, r²SCAN single point (28 atoms, 24 k-points): 35 s on 4 vCPUs (Intel Xeon).", "Our DFT code, HSE06 single point (28 atoms, 16 k-points): 3.2 min on 16 vCPUs (Intel Xeon).", "Our DFT code, r²SCAN single point with band energies (28 atoms, 54 k-points, bands at 4 k-points): 11 s on 16 vCPUs (AMD EPYC).", "Our DFT code, r²SCAN DFPT Γ-point phonons, permittivity and Born charges with their ground state (28 atoms, 24 k-points, further k-points of its own for the field's response): 6.7 min on 16 vCPUs (Intel Xeon).", "pydefect, finite-size charge corrections, 14 runs: 2 to 3 s each on 4 vCPUs, summing to 33 s.", "Our DFT code, r²SCAN single point, 4 runs (56 atoms, 1 k-point): from 20 s (charged cell) to 45 s (spin-polarised) on 4 vCPUs (Intel Xeon), summing to 2.0 min.", "Its runs, timed or not, include those on the perfect crystal, and any on an element, but not those behind its hull of competing phases."]}}